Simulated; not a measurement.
{"formula": "Ni2FeTe3", "space_group": "P2_1/m", "property": "magnetic moments under pressure", "method": {"name": "r²SCAN+rVV10, from cells of slightly less and more volume with the shape and atoms relaxed, at 0 K", "program": "dft", "known_error": "In our tests of r²SCAN on three strongly magnetic metals, the net moment's fall with pressure was within 12% of the measured one in two of them, but three times too small in YFe₂, and in 29 crystals whose d ln m/d ln V was 1 or more, another meta-GGA found no magnetic order in half, and typically differed by a factor of two in the rest."}, "notes": ["Its molecules, chains or layers are only weakly bound to one another, so the modulus, and any slope per GPa, is rough.", "The values leave out spin–orbit coupling.", "The remaining notes are on the crystal's structure and ground state.", "r²SCAN+rVV10 can give a metal moments that are too large, or that the real one lacks, and can choose the wrong order."], "values": {"log_moment_slope_with_log_volume": 0.5, "hydrostatic_bulk_modulus_GPa": 35.0}, "structure": {"cell": {"a": 7.379, "b": 3.683, "c": 9.783, "beta": 106.97}, "sites": [["Ni", "2e", 0.0409, 0.25, 0.4277], ["Ni", "2e", 0.604, 0.25, 0.0934], ["Fe", "2e", 0.2071, 0.25, 0.7068], ["Te", "2e", 0.5729, 0.25, 0.8308], ["Te", "2e", 0.7264, 0.25, 0.4929], ["Te", "2e", 0.9553, 0.25, 0.1641]], "relaxed_in": "r²SCAN+rVV10", "starting_structure": "a calculated one from the Alexandria database"}, "ground_state": {"method": "r²SCAN+rVV10", "program": "dft", "energy_above_hull_meV_per_atom": 54, "magnetic_order": "ferromagnetic"}, "notes_on_the_results": {"notes": ["With 2% less and more volume (steps of 0.02 in ln V), and the shape and atoms relaxed, in the same magnetic order, the pressure changes by +0.77 and −0.63 GPa, which is a bulk modulus of 35.0 GPa. Each 1% of volume changes a by 0.58%, b by 0.17% and c by 0.39%, and the angles too.", "The integral of the spin density's size, which is 0.65 μB per atom, changes by −1.05% when squeezed and by +0.96% when stretched, so d ln m/d ln V is 0.50. The net moment changes by −0.009 and +0.011 μB per formula unit."]}, "run_times": {"this_property": ["r²SCAN+rVV10 relaxation in a fixed cell, 9 runs (12 atoms, 336 k-points, spin-polarised): from 72 s (2 steps) to 4.2 min (3 steps) on 16 vCPUs (Intel Xeon), summing to 21 min."]}}